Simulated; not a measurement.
{"formula": "GaBF4", "space_group": "Pnma", "property": "Seebeck coefficient against doping and temperature", "of": {"carriers": "electrons"}, "method": {"name": "Boltzmann equation at a constant relaxation time, on HSE06's bands with spin–orbit coupling, as our own script fitted them to its levels and r²SCAN's", "program": "The DFT code and BoltzTraP2 26.3.1", "known_error": "In our only tests with gaps over 1 eV in r²SCAN, on three oxides and TiCoSb, whose gaps reach 2.2 eV, it fell short of all 14 measured coefficients, typically by a third. Our checks add no k-points between the lines that a note describes, so a value can occasionally be off by several times what they show, above all where many bands cross near an edge, as in a supercell."}, "notes": ["Each mass is that of one parabolic band with as many electrons and the same conductivity or Seebeck coefficient.", "The values without an axis are for grains of all orientations side by side.", "While one sign of carrier conducts, the coefficient depends on how the relaxation time changes with energy, and not on its length. The second set of values has scattering in proportion to the density of states, which in doped crystals missed measurements by more, nearly always falling short, and sometimes had the wrong sign.", "Doping only moves the Fermi level in the static crystal's bands, which is crude at 10²¹ per cm³. Phonon drag and polarons are left out, and whether the crystal can be so doped or so heated isn't calculated.", "The remaining notes are on the crystal's structure and ground state.", "The gap of a halide in r²SCAN is typically 25 to 35% too narrow, by our tests."], "caution": "Some of these results are doubtful; see the notes after them.", "structure": {"cell": {"a": 8.698, "b": 5.434, "c": 7.098}, "sites": [["Ga", "4c", 0.1929, 0.25, 0.1842], ["B", "4c", 0.076, 0.25, 0.6778], ["F", "4c", 0.1923, 0.25, 0.5396], ["F", "4c", 0.4312, 0.25, 0.9039], ["F", "8d", 0.0943, 0.0388, 0.791]], "relaxed_in": "r²SCAN", "starting_structure": "a calculated one from the Alexandria database"}, "values": {"net_doping_per_cm3": [1e+18, 1e+19, 1e+20, 1e+21], "seebeck_coefficient_microvolt_per_K": {"300 K": [-534, -338, -156, -53], "600 K": [-631, -433, -242, -97], "900 K": [-691, -493, -298, -130]}, "seebeck_coefficient_with_scattering_by_density_of_states_microvolt_per_K": {"300 K": [-486, -291, -116, -8], "600 K": [-573, -376, -185, -36], "900 K": [-623, -425, -231, -63]}, "seebeck_coefficient_by_axis_microvolt_per_K": {"a": {"300 K": [-534, -338, -156, -58], "600 K": [-634, -437, -246, -104], "900 K": [-698, -500, -306, -138]}, "b": {"300 K": [-535, -339, -156, -54], "600 K": [-631, -434, -242, -98], "900 K": [-691, -492, -298, -127]}, "c": {"300 K": [-533, -337, -155, -46], "600 K": [-627, -429, -237, -89], "900 K": [-685, -487, -292, -124]}}, "conductivity_over_relaxation_time_1e18_per_ohm_m_s": {"300 K": [0.032, 0.32, 3.1, 28], "600 K": [0.03, 0.3, 3.0, 27], "900 K": [0.028, 0.28, 2.8, 25]}, "conductivity_over_relaxation_time_by_axis_1e18_per_ohm_m_s": {"a": {"300 K": [0.028, 0.28, 2.8, 26], "600 K": [0.027, 0.27, 2.7, 25], "900 K": [0.026, 0.26, 2.5, 24]}, "b": {"300 K": [0.036, 0.36, 3.6, 32], "600 K": [0.034, 0.34, 3.4, 31], "900 K": [0.032, 0.32, 3.2, 28]}, "c": {"300 K": [0.032, 0.32, 3.1, 26], "600 K": [0.03, 0.3, 2.9, 24], "900 K": [0.027, 0.27, 2.6, 22]}}, "fermi_level_above_the_conduction_band_bottom_eV": {"300 K": [-0.09, -0.03, 0.04, 0.24], "600 K": [-0.25, -0.13, 0.0, 0.22], "900 K": [-0.42, -0.25, -0.06, 0.19]}, "conductivity_mass_in_electron_masses": {"300 K": [0.88, 0.88, 0.9, 1.0], "600 K": [0.93, 0.93, 0.94, 1.1], "900 K": [1.0, 1.0, 1.0, 1.1]}, "seebeck_mass_in_electron_masses": {"300 K": [1.4, 1.4, 1.4, 1.8], "600 K": [1.4, 1.5, 1.5, 1.7], "900 K": [1.5, 1.5, 1.6, 1.7]}, "highest_power_factor_over_relaxation_time_1e10_W_per_m_K2_s": {"300 K": 7.8, "600 K": 25, "900 K": 42}, "doping_at_that_power_factor_per_cm3": {"300 K": 1e+21, "600 K": 1e+21, "900 K": 8e+20}, "seebeck_coefficient_at_that_power_factor_microvolt_per_K": {"300 K": -53, "600 K": -99, "900 K": -142}, "with_a_coefficient_of_at_least_100_microvolt_per_K": {"highest_power_factor_over_relaxation_time_1e10_W_per_m_K2_s": {"300 K": 7.7, "600 K": 25}, "doping_at_that_power_factor_per_cm3": {"300 K": 1e+20, "600 K": 9e+20}, "seebeck_coefficient_at_that_power_factor_microvolt_per_K": {"300 K": -133, "600 K": -100}}, "gap_of_these_bands_eV": 6.14}, "ground_state": {"method": "r²SCAN", "program": "dft", "energy_above_hull_meV_per_atom": 11, "magnetic_order": "none"}, "notes_on_the_results": {"notes": ["The bands are r²SCAN's, corrected by a fit to HSE06's own levels at 36 k-points. Near the edges the fit misses a point that is left out of it by about 1 meV, on average.", "The bands have a gap of 6.14 eV, against a gap of 5.35 eV in r²SCAN with spin–orbit coupling.", "Within 0.3 eV of their bottom, the conduction bands have minima at the zone-boundary point k = (0, 0.5, 0.5) (one valley, shared by 2 bands) and at a point near k = (0, 0, 0.23) (2 valleys, 0.24 eV higher). Here k is in the reciprocal axes of the conventional cell. Valleys with a barrier of under 15 meV between them count as one. Where two bands cross, the interpolation can make the crossing look like a valley.", "The sums count the calculated bands' states within 1.2 eV of the band edges, with BoltzTraP2's limit on the Fermi function's argument (fd._FD_XMAX) set to 60. For the second set, our script finds the mean squared velocity at each energy in bins of 0.005 meV, on up to eight randomly shifted k-meshes.", "BoltzTraP2 interpolated the bands from 383 k-points that symmetry leaves distinct, and misses further points near the edges by about 1 meV. The crystal's lattice planes lie up to 8.7 Å apart, so each k-point near a band edge was put on a line of 12 across the zone, at right angles to those planes. As a check, the sums were repeated with lines of half as many, and with a Fourier series that is smoother from one line to the next, each time with other random shifts. That changes the given tables of Seebeck coefficients and conductivities by 4% or less, with a coefficient's size taken as at least 86 μV/K and at most 500.", "The highest power factor is sought among the dopings of 10¹⁷ to 10²¹ per cm³ that give the coefficient the carriers' own sign, and leave the Fermi level within 0.5 eV of the gap. At 300 K it is still rising at one of those limits. At 300 and 600 K its coefficient is under 100 μV/K in size, so the carriers' own conduction of heat would leave a poor thermoelectric."]}, "run_times": {"this_property": ["r²SCAN+SOC single point with band energies, 6 runs (24 atoms, 36 k-points): from 9 s (bands at 6 k-points) to 63 s (bands at 71 k-points) on 16 vCPUs, summing to 2.7 min.", "Gaussian-process model of a hybrid's correction to the bands, 3 runs: 1 to 2 s each on 4 vCPUs (AMD EPYC), summing to 4 s.", "HSE06+SOC single point with band energies, 3 runs (24 atoms, 12 k-points, light settings): from 1.8 min to 3.5 min (both of those: bands at 9 k-points) on 32 vCPUs (Intel Xeon), summing to 7.5 min.", "r²SCAN+SOC single point with band energies, 3 runs (24 atoms, 36 k-points, bands at 77 k-points): 42 to 55 s each on 16 vCPUs (Intel Xeon), summing to 2.5 min.", "BoltzTraP2, band interpolation and Boltzmann transport, 3 runs (24 atoms, 10 bands): from 13 s to 18 s (both of those: 383 irreducible k-points) on 4 vCPUs (AMD EPYC), summing to 45 s.", "BoltzTraP2, band interpolation and search for valleys (24 atoms, 10 bands, 158 irreducible k-points): 3 s on 4 vCPUs (AMD EPYC).", "Together these used 5.5 vCPU-hours."]}}